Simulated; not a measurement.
{"subject": "A step of wet etching: the Si–N bond of Si(NH₂)₃–NH₂, attacked in water by HF, with 3 further water molecules", "context": "The cluster is a free molecule that stands for one site of silicon nitride, with no lattice to hold it. The etchant is met in dilute HF. Clusters and etchants are crossed systematically, so this needn't be a workable etch, and one step's rate isn't a film's etch rate.", "cluster_smiles": "N[Si:1](N)(N)[NH2:2]", "etchant_smiles": "[FH:3]", "numbered_atoms": "1 is the centre, 2 leaves it, and 3 or an atom like it attacks. Protons on N, O, S and halogens are free to move, so the names are of the starting forms.", "total_charge": 0, "method": {"search": "A learned potential (OrbMol-v2), with a correction for the solvent that we fitted to DFT, searched at random for the complexes, intermediates and saddles, with protons passing directly or by way of the other molecules. It kept only paths on which the named etchant breaks the named bond, though a water may bind the centre too, and which leave the cluster's other bonds whole. So an attack by another of the molecules, on another bond or on a capping group may be faster. Most of that search ran on a quicker network that we taught to copy the potential, which then refined the lowest. All structures are closed shells, so no path by way of radicals, or of the solid's own electrons and holes, was searched.", "structures_and_vibrations": "B3LYP-D4 in PySCF, in a C-PCM continuum of water with SMD's radii (but at least 2 Å for metals), then converged the lowest candidates, followed each saddle downhill to both its ends by relaxations in short steps, and gave the vibrations, by differences of its forces. Its basis is def2-SVP on H to F, and def2-TZVP on heavier atoms without the main groups' f functions, with diffuse functions on N, chalcogens and halogens. Every structure, vibration and energy here is from DFT or beyond. ", "energies": "Final energies are single points by PySCF, in the def2-TZVPD basis with density fitting, in SMD's continuum of water at 25 °C, with SMD18's radii for Br and I and at least 2 Å for each metal. Elements past Kr have def2's scalar-relativistic core potentials, and there is no other relativity, no spin–orbit coupling and no counterpoise correction. The second continuum is C-PCM, with 1.2 times the van der Waals radii (1.32 Å for H, and at least 2.4 Å for metals) and no surface tensions. The values in a vacuum are on the same structures. There most ions with two or more negative charges don't bind their last electrons, which only the basis holds in. CCSD(T) is a composite estimate of its basis limit in a vacuum, with ωB97M-V's solvation energy added: Hartree–Fock in quadruple zeta, MP2's correlation extrapolated from triple and quadruple zeta (both by PySCF), and Psi4's DLPNO-CCSD(T) less its local MP2 in triple zeta, with its normal cut-offs, but for a tight one on pairs and looser ones on triples. The bases are jun-cc-pV(n+d)Z for H, B to F and Al to Cl, cc-pwCVnZ for the d block, and aug-cc-pwCVnZ less its highest diffuse shell for the heavier p block, with core potentials from Cu on. The d block's outer cores and the heavier p block's d shells are correlated, and other cores are frozen. On 14 small reactions of ours, the local approximation was 0.014 eV (0.6% of their mean size) from canonical CCSD(T) on average, and at most 0.04 eV (3%), and bound every complex a little too weakly.", "charges_and_bond_orders": "Charges, Wiberg's bond orders (both in intrinsic atomic orbitals) and frontier levels are ωB97M-V's in SMD. Atoms are numbered by their lines in that point's own structure, and angles are in degrees.", "free_energies": "A free energy adds to each method's energy the zero-point and thermal terms of a rigid rotor and harmonic oscillator, with Grimme's free-rotor entropy for soft modes, at 1 mol/L. Each state is the lowest arrangement that was found for it, with no symmetry number or entropy of conformers, so values are for one bond. Changes of conformer and of hydrogen bonds, the moves of protons away from an intermediate's centre or within the reactants' and products' complexes, and a metal's uptake of water are all taken to be fast.", "barriers_and_rates": "The barrier is the largest rise in free energy along the path, from the separate reactants, their complex, or any intermediate that is reached before that rise's top. B3LYP-D4, with estimated thermal terms, judges which minima off the path are so reached. But where such a minimum seemed deep enough to raise the barrier, and its way in lay within about 30 kJ/mol of that top, ωB97M-V at 25 °C settles it for all methods. Every method's barrier is along the path that is lowest by ωB97M-V, which needn't be its own lowest. Rates are Eyring's, with no tunnelling or recrossing. The continuum is that of pure water at 25 °C at every temperature, which is a rough stand-in for a hot or concentrated bath, and its own entropy is counted in the energy. Bringing molecules together costs a gas's entropy here, so a barrier from the separate reactants probably grows too fast with temperature, by roughly 15 kJ/mol in 100 K, and these rates give no reliable activation energy."}, "known_errors": "These calculations missed their check against measurements, in every method. On 31 measured rates of molecules in water, ωB97M-V's barriers are 13 kJ/mol (17%) off on average, which is over a hundredfold in rate. It orders 49 of 53 clearly different pairs of molecules' rates rightly, but its differences are about as far off as the measured ones are large. Against 19 etch rates of Si, Ge and their compounds, each taken as one site's barrier, it's 27 kJ/mol (30%) off, and orders only 16 of 21 clear pairs rightly, so it doesn't predict selectivities. Its 22 activation energies are 30 kJ/mol (51%) too low on average. No molecule tested an oxidation, fluoride's attack on Si, or any bond of Si or Ge but Si–O, and nothing tested HfO₂, ZrO₂, a low-k film or any III–V compound but AlN. For Si–N bonds, ωB97M-V's barriers are 38 kJ/mol (40%) too low on average against six etch rates of silicon nitride, and they wrongly make it faster than silica in dilute HF. In our own tests, three new searches in place of the one, with an earlier and less thorough way of following them up, moved 102 barriers by 4 kJ/mol (6%) on average, 13 of them by over 10, and by at most 26. Converging and vibrating the structures again in a triple-zeta basis on every atom moved 21 smaller cases' barriers by 1.2 kJ/mol (1.4%) on average, and by at most 4. The forces leave out the grid's response. Adding it, on a finer grid, moved 34 structures' free energies by 0.3 kJ/mol on average (0.4% of a typical barrier), and by at most 3.", "separate_reactants": {"about": "The zero of every level is the cluster alone at 1 mol/L, and the etchant together with its waters at 1 mol/L, each in the continuum.", "cluster": {"centre": "Si2", "centre's_charge": 1.73, "centre's_neighbours": [{"atoms": "Si2–N5", "group": "NH₂, which leaves", "length_ang": 1.724, "bond_order": 0.8, "charge": -1.06, "hydrogen_bonds_accepted": 0}, {"atoms": "Si2–N1", "group": "NH₂", "length_ang": 1.724, "bond_order": 0.8, "charge": -1.06, "hydrogen_bonds_accepted": 0, "angle_from_the_leaving_atom": 103}, {"atoms": "Si2–N3", "group": "NH₂", "length_ang": 1.724, "bond_order": 0.8, "charge": -1.06, "hydrogen_bonds_accepted": 0, "angle_from_the_leaving_atom": 103}, {"atoms": "Si2–N4", "group": "NH₂", "length_ang": 1.724, "bond_order": 0.8, "charge": -1.06, "hydrogen_bonds_accepted": 0, "angle_from_the_leaving_atom": 123}], "highest_filled_eV": -9.204, "lowest_empty_eV": 0.841}, "etchant_with_its_waters": {"molecules": "HF + 3 H₂O", "highest_filled_eV": -11.694}}, "mechanism": "associative: the centre takes a new group, and the bond breaks afterwards", "lowest_path_found": [{"point": "the reactants' complex", "molecules": "SiH₉N₄⁺ + F⁻ + 3 H₂O", "free_energy_at_25_C_kJ_per_mol": {"ωB97M-V": -1.8, "PBE0-D3(BJ)": -10.2, "r²SCAN-D4": -9.1, "LC-ωPBE-D3(BJ)": -9.1, "CCSD(T)": 3.2, "ωB97M-V in C-PCM": 13.2}, "energy_without_thermal_terms_by_ωB97M-V_kJ_per_mol": -62.5, "centre": "Si2", "centre's_charge": 1.79, "centre's_neighbours": [{"atoms": "Si2–N5", "group": "NH₂, which leaves", "length_ang": 1.688, "bond_order": 0.88, "charge": -1.05, "hydrogen_bonds_accepted": 0}, {"atoms": "Si2–N1", "group": "NH₂", "length_ang": 1.711, "bond_order": 0.82, "charge": -1.03, "hydrogen_bonds_accepted": 1, "angle_from_the_leaving_atom": 115}, {"atoms": "Si2–N3", "group": "NH₂", "length_ang": 1.705, "bond_order": 0.83, "charge": -1.02, "hydrogen_bonds_accepted": 1, "angle_from_the_leaving_atom": 109}, {"atoms": "Si2–N4", "group": "NH₃", "length_ang": 1.836, "bond_order": 0.55, "charge": -0.82, "hydrogen_bonds_accepted": 0, "angle_from_the_leaving_atom": 112}]}, {"point": "saddle 1", "what": "Between the two ends of its descents, Si2–F6 forms.", "unstable_mode_per_cm": "156i", "that_mode_mostly_changes": ["Si2–F6"], "free_energy_at_25_C_kJ_per_mol": {"ωB97M-V": 5.6, "PBE0-D3(BJ)": 9.3, "r²SCAN-D4": 3.0, "LC-ωPBE-D3(BJ)": 5.8, "CCSD(T)": 11.4, "ωB97M-V in C-PCM": 18.0}, "energy_without_thermal_terms_by_ωB97M-V_kJ_per_mol": -51.9, "centre": "Si2", "centre's_charge": 1.75, "centre's_neighbours": [{"atoms": "Si2–N5", "group": "NH₃, which leaves", "length_ang": 1.872, "bond_order": 0.5, "charge": -0.77, "hydrogen_bonds_accepted": 0}, {"atoms": "Si2–N1", "group": "NH₂", "length_ang": 1.728, "bond_order": 0.8, "charge": -1.06, "hydrogen_bonds_accepted": 0, "angle_from_the_leaving_atom": 103}, {"atoms": "Si2–N3", "group": "NH₂", "length_ang": 1.697, "bond_order": 0.87, "charge": -1.03, "hydrogen_bonds_accepted": 0, "angle_from_the_leaving_atom": 108}, {"atoms": "Si2–N4", "group": "NH₂", "length_ang": 1.723, "bond_order": 0.8, "charge": -1.01, "hydrogen_bonds_accepted": 1, "angle_from_the_leaving_atom": 108}, {"atoms": "Si2–F6", "group": "F", "length_ang": 2.308, "bond_order": 0.17, "charge": -0.68, "hydrogen_bonds_accepted": 2, "angle_from_the_leaving_atom": 74}]}, {"point": "intermediate 1", "what": "an adduct", "molecules": "SiH₉N₄F + 3 H₂O", "free_energy_at_25_C_kJ_per_mol": {"ωB97M-V": -48.8, "PBE0-D3(BJ)": -52.0, "r²SCAN-D4": -55.0, "LC-ωPBE-D3(BJ)": -52.5, "CCSD(T)": -50.2, "ωB97M-V in C-PCM": -35.7}, "energy_without_thermal_terms_by_ωB97M-V_kJ_per_mol": -116.7, "note": "It's the same molecule as intermediate 2, but for its conformer and any protons away from the centre, with a like group named as the one that leaves. So no saddle need be crossed between them.", "centre": "Si2", "centre's_charge": 1.78, "centre's_neighbours": [{"atoms": "Si2–N5", "group": "NH₃, which leaves", "length_ang": 2.032, "bond_order": 0.39, "charge": -0.77, "hydrogen_bonds_accepted": 0}, {"atoms": "Si2–N1", "group": "NH₂", "length_ang": 1.758, "bond_order": 0.73, "charge": -1.0, "hydrogen_bonds_accepted": 1, "angle_from_the_leaving_atom": 87}, {"atoms": "Si2–N3", "group": "NH₂", "length_ang": 1.753, "bond_order": 0.74, "charge": -1.01, "hydrogen_bonds_accepted": 1, "angle_from_the_leaving_atom": 88}, {"atoms": "Si2–N4", "group": "NH₂", "length_ang": 1.75, "bond_order": 0.75, "charge": -1.01, "hydrogen_bonds_accepted": 1, "angle_from_the_leaving_atom": 87}, {"atoms": "Si2–F6", "group": "F", "length_ang": 1.71, "bond_order": 0.49, "charge": -0.66, "hydrogen_bonds_accepted": 0, "angle_from_the_leaving_atom": 178}]}, {"point": "saddle 2", "what": "Between the two ends of its descents, Si2–N5 breaks.", "unstable_mode_per_cm": "82i", "that_mode_mostly_changes": ["Si2–N5"], "free_energy_at_25_C_kJ_per_mol": {"ωB97M-V": -32.3, "PBE0-D3(BJ)": -31.0, "r²SCAN-D4": -34.2, "LC-ωPBE-D3(BJ)": -29.1, "CCSD(T)": -32.8, "ωB97M-V in C-PCM": -22.2}, "energy_without_thermal_terms_by_ωB97M-V_kJ_per_mol": -83.3, "centre": "Si2", "centre's_charge": 1.85, "centre's_neighbours": [{"atoms": "Si2–N5", "group": "NH₃, which leaves", "length_ang": 2.879, "bond_order": 0.09, "charge": -0.86, "hydrogen_bonds_accepted": 0}, {"atoms": "Si2–N1", "group": "NH₂", "length_ang": 1.726, "bond_order": 0.78, "charge": -1.01, "hydrogen_bonds_accepted": 1, "angle_from_the_leaving_atom": 79}, {"atoms": "Si2–N3", "group": "NH₂", "length_ang": 1.72, "bond_order": 0.79, "charge": -1.02, "hydrogen_bonds_accepted": 1, "angle_from_the_leaving_atom": 80}, {"atoms": "Si2–N4", "group": "NH₂", "length_ang": 1.725, "bond_order": 0.78, "charge": -1.01, "hydrogen_bonds_accepted": 1, "angle_from_the_leaving_atom": 78}, {"atoms": "Si2–F6", "group": "F", "length_ang": 1.641, "bond_order": 0.58, "charge": -0.61, "hydrogen_bonds_accepted": 0, "angle_from_the_leaving_atom": 176}]}, {"point": "the products' complex", "molecules": "SiH₈N₃OF + NH₃ + 2 H₂O", "free_energy_at_25_C_kJ_per_mol": {"ωB97M-V": -97.4, "PBE0-D3(BJ)": -95.0, "r²SCAN-D4": -105.3, "LC-ωPBE-D3(BJ)": -96.3, "CCSD(T)": -97.7, "ωB97M-V in C-PCM": -93.0}, "energy_without_thermal_terms_by_ωB97M-V_kJ_per_mol": -162.6, "centre": "Si2", "centre's_charge": 1.81, "centre's_neighbours": [{"atoms": "Si2–N5", "group": "NH₃, which leaves", "length_ang": 3.88, "bond_order": 0, "charge": -0.83, "hydrogen_bonds_accepted": 1}, {"atoms": "Si2–N1", "group": "NH₂", "length_ang": 1.762, "bond_order": 0.71, "charge": -1.01, "hydrogen_bonds_accepted": 1}, {"atoms": "Si2–N3", "group": "NH₃", "length_ang": 2.022, "bond_order": 0.39, "charge": -0.77, "hydrogen_bonds_accepted": 0}, {"atoms": "Si2–N4", "group": "NH₂", "length_ang": 1.723, "bond_order": 0.81, "charge": -1.05, "hydrogen_bonds_accepted": 0}, {"atoms": "Si2–F6", "group": "F", "length_ang": 1.712, "bond_order": 0.49, "charge": -0.66, "hydrogen_bonds_accepted": 0}, {"atoms": "Si2–O8", "group": "OH", "length_ang": 1.674, "bond_order": 0.7, "charge": -0.92, "hydrogen_bonds_accepted": 1}]}], "barrier": {"at_25_C_kJ_per_mol": {"ωB97M-V": 16.5, "PBE0-D3(BJ)": 21.1, "r²SCAN-D4": 20.8, "LC-ωPBE-D3(BJ)": 23.4, "CCSD(T)": 17.4, "ωB97M-V in C-PCM": 19.0}, "range_over_the_methods_kJ_per_mol": 6.9, "that_range_as_percent_of_ωB97M-V's_barrier": 42, "by_ωB97M-V_it_runs": "from intermediate 1 to saddle 2", "its_parts_by_ωB97M-V_kJ_per_mol": {"energy_in_a_vacuum": 19.5, "the_continuum": 13.9, "zero_point_energy": -12.3, "thermal_enthalpy": 3.6, "minus_T_times_entropy": -8.2}, "the_same_rise_by_the_structures'_B3LYP-D4_kJ_per_mol": 11.8}, "rates": [{"celsius": 25, "barrier_by_ωB97M-V_kJ_per_mol": 16.5, "log10_of_the_rate_per_second_with_1_mol_per_L_of_etchant": {"ωB97M-V": 9.9, "PBE0-D3(BJ)": 9.1, "r²SCAN-D4": 9.2, "LC-ωPBE-D3(BJ)": 8.7, "CCSD(T)": 9.7, "ωB97M-V in C-PCM": 9.5}}, {"celsius": 80, "barrier_by_ωB97M-V_kJ_per_mol": 15.1, "log10_of_the_rate_per_second_with_1_mol_per_L_of_etchant": {"ωB97M-V": 10.6, "PBE0-D3(BJ)": 10.0, "r²SCAN-D4": 10.0, "LC-ωPBE-D3(BJ)": 9.6, "CCSD(T)": 9.9, "ωB97M-V in C-PCM": 8.9}}], "another_path": {"mechanism": "associative: the centre takes a new group, and the bond breaks afterwards", "points": ["the reactants' complex", {"point": "saddle 3", "what": "Between the two ends of its descents, Si2–F6 forms.", "unstable_mode_per_cm": "154i", "that_mode_mostly_changes": ["Si2–F6"], "free_energy_at_25_C_kJ_per_mol": {"ωB97M-V": 6.1, "PBE0-D3(BJ)": 9.8, "r²SCAN-D4": 3.5, "LC-ωPBE-D3(BJ)": 6.2, "CCSD(T)": 11.9, "ωB97M-V in C-PCM": 18.3}, "energy_without_thermal_terms_by_ωB97M-V_kJ_per_mol": -51.8, "centre": "Si2", "centre's_charge": 1.75, "centre's_neighbours": [{"atoms": "Si2–N5", "group": "NH₂, which leaves", "length_ang": 1.697, "bond_order": 0.87, "charge": -1.03, "hydrogen_bonds_accepted": 0}, {"atoms": "Si2–N1", "group": "NH₂", "length_ang": 1.728, "bond_order": 0.8, "charge": -1.06, "hydrogen_bonds_accepted": 0, "angle_from_the_leaving_atom": 102}, {"atoms": "Si2–N3", "group": "NH₂", "length_ang": 1.723, "bond_order": 0.81, "charge": -1.01, "hydrogen_bonds_accepted": 1, "angle_from_the_leaving_atom": 131}, {"atoms": "Si2–N4", "group": "NH₃", "length_ang": 1.872, "bond_order": 0.5, "charge": -0.78, "hydrogen_bonds_accepted": 0, "angle_from_the_leaving_atom": 108}, {"atoms": "Si2–F6", "group": "F", "length_ang": 2.31, "bond_order": 0.17, "charge": -0.68, "hydrogen_bonds_accepted": 2, "angle_from_the_leaving_atom": 80}], "other_imaginary_modes_counted_as_real_per_cm": ["21i"]}, {"point": "intermediate 2", "what": "an adduct", "molecules": "SiH₉N₄F + 3 H₂O", "free_energy_at_25_C_kJ_per_mol": {"ωB97M-V": -46.6, "PBE0-D3(BJ)": -49.3, "r²SCAN-D4": -53.9, "LC-ωPBE-D3(BJ)": -47.6, "CCSD(T)": -46.0, "ωB97M-V in C-PCM": -41.2}, "energy_without_thermal_terms_by_ωB97M-V_kJ_per_mol": -117.6, "note": "It's the same molecule as intermediate 1, but for its conformer and any protons away from the centre, with a like group named as the one that leaves. So no saddle need be crossed between them.", "centre": "Si2", "centre's_charge": 1.77, "centre's_neighbours": [{"atoms": "Si2–N5", "group": "NH₂, which leaves", "length_ang": 1.762, "bond_order": 0.72, "charge": -1.01, "hydrogen_bonds_accepted": 1}, {"atoms": "Si2–N1", "group": "NH₃", "length_ang": 2.016, "bond_order": 0.4, "charge": -0.78, "hydrogen_bonds_accepted": 0, "angle_from_the_leaving_atom": 88}, {"atoms": "Si2–N3", "group": "NH₂", "length_ang": 1.728, "bond_order": 0.8, "charge": -1.05, "hydrogen_bonds_accepted": 0, "angle_from_the_leaving_atom": 121}, {"atoms": "Si2–N4", "group": "NH₂", "length_ang": 1.766, "bond_order": 0.71, "charge": -1.0, "hydrogen_bonds_accepted": 1, "angle_from_the_leaving_atom": 117}, {"atoms": "Si2–F6", "group": "F", "length_ang": 1.72, "bond_order": 0.48, "charge": -0.66, "hydrogen_bonds_accepted": 0, "angle_from_the_leaving_atom": 92}]}, "intermediate 1", "saddle 2", "the products' complex"], "barrier_at_25_C_kJ_per_mol": {"ωB97M-V": 16.5, "PBE0-D3(BJ)": 21.1, "r²SCAN-D4": 20.8, "LC-ωPBE-D3(BJ)": 23.4, "CCSD(T)": 17.4, "ωB97M-V in C-PCM": 19.0}}, "net_reaction": {"about": "That bond's reaction with the neutral reagent, between separate molecules in the continuum with no explicit water, each at 1 mol/L but for water, which is pure. Against eight measured equilibria, ωB97M-V's net reactions are 28 kJ/mol (109%) too favourable for the four in which HF replaces a borate's OH, and 6 (47%) off on average for the rest. Against the NBS tables (Wagman et al., J. Phys. Chem. Ref. Data 11, Suppl. 2, 1982), ωB97M-V in SMD hydrates a lone HF 14 kJ/mol (43%) too weakly, and a water 4 kJ/mol (16%) too strongly, which by itself makes the side with HF too high.", "smiles": "F + N[Si](N)(N)N >> N + N[Si](N)(N)F", "free_energy_at_25_C_kJ_per_mol": {"ωB97M-V": -97.4, "PBE0-D3(BJ)": -93.3, "r²SCAN-D4": -100.8, "LC-ωPBE-D3(BJ)": -94.6, "CCSD(T)": -95.3, "ωB97M-V in C-PCM": -98.0}, "energy_without_thermal_terms_by_ωB97M-V_kJ_per_mol": -91.0}, "starts_in_the_search": 8776, "series": ["Si–NH₂, with NH₂ or OH on the centre, in which what changes is the number of OH groups on the centre", "Si–NH₂, with NH₂ or F on the centre, in which what changes is the number of F groups on the centre", "Si–NH₂, with NH₂ or NHSiH₃ on the centre, in which what changes is the number of NHSiH₃ groups on the centre", "Si(NH₂)₃ bound to N, in which what changes is the group that leaves", "Si(NH₂)₃–NH₂ with each etchant"], "structures_ang": {"the separate cluster": ["N -1.198 -1.166 0.421", "Si 0.000 -0.001 -0.001", "N 0.064 1.573 0.702", "N -0.334 0.322 -1.661", "N 1.466 -0.730 0.536", "H -1.166 -1.616 1.333", "H -2.162 -1.032 0.125", "H -0.646 2.262 0.464", "H 0.356 1.682 1.670", "H -0.529 -0.448 -2.296", "H 0.169 1.063 -2.143", "H 2.333 -0.197 0.517", "H 1.647 -1.711 0.332"], "the reactants' complex": ["N -2.443 -0.204 0.379", "Si -1.192 0.690 -0.372", "N -0.053 1.421 0.665", "N -0.226 -0.660 -1.158", "N -1.700 1.835 -1.504", "F 1.086 -2.041 0.611", "O 2.535 1.476 -0.743", "O -0.992 -1.995 2.258", "O 3.415 -0.978 0.275", "H -3.092 0.312 0.975", "H -2.968 -0.877 -0.182", "H 0.326 0.878 1.441", "H -0.232 2.379 0.966", "H 0.313 -1.256 -0.440", "H 0.475 -0.287 -1.810", "H -1.057 2.473 -1.968", "H -2.571 1.727 -2.019", "H 3.833 -0.870 1.142", "H 2.895 0.627 -0.396", "H 1.663 1.552 -0.298", "H -1.564 -1.415 1.711", "H -0.170 -2.070 1.712", "H 2.534 -1.415 0.459", "H -0.814 -1.302 -1.703"], "saddle 1": ["N -1.274 2.503 0.454", "Si -0.255 1.108 0.466", "N 0.912 1.516 1.628", "N -1.429 -0.153 0.434", "N 0.548 1.177 -1.225", "F 1.105 -0.753 0.347", "O 1.055 -2.142 2.559", "O -1.447 -0.846 -2.375", "O 0.863 -2.301 -1.735", "H -0.861 3.433 0.434", "H -2.141 2.494 -0.079", "H 1.652 0.880 1.904", "H 0.710 2.228 2.325", "H -1.134 -1.087 0.709", "H -2.334 0.070 0.845", "H 1.459 0.707 -1.225", "H 0.679 2.140 -1.551", "H 0.975 -1.758 -0.905", "H 1.089 -1.631 1.707", "H 1.474 -2.991 2.355", "H -1.650 -0.621 -1.436", "H -0.681 -1.457 -2.283", "H -0.036 0.691 -1.925", "H 0.718 -3.208 -1.429"], "intermediate 1": ["N 0.922 -0.424 -0.688", "Si -0.156 0.785 -0.005", "N -1.156 1.709 -1.109", "N -0.349 0.877 1.732", "N -1.591 -0.653 0.001", "F 1.086 1.961 0.004", "O -0.659 0.766 -3.722", "O 1.067 -1.094 3.220", "O 2.206 -2.281 0.951", "H 1.762 -1.586 0.381", "H 1.732 -0.025 -1.163", "H -0.933 2.701 -1.168", "H -2.169 1.607 -1.056", "H -1.268 0.683 2.129", "H 0.014 1.730 2.156", "H -1.801 -1.004 -0.939", "H -2.482 -0.329 0.391", "H 0.583 -0.400 2.703", "H -1.309 -1.464 0.560", "H -0.812 1.093 -2.792", "H 1.543 -1.592 2.520", "H 0.106 0.176 -3.647", "H 0.509 -1.119 -1.310", "H 3.155 -2.116 0.851"], "saddle 2": ["N -1.405 1.657 0.464", "Si 0.007 0.663 0.455", "N -0.301 -1.025 0.569", "N 1.371 0.989 -0.550", "N -1.050 0.165 -2.176", "F 0.609 1.053 1.931", "O -3.440 0.391 2.007", "O 3.436 -0.945 -0.387", "O 2.037 -2.259 1.698", "H -1.880 1.781 -0.428", "H -1.301 2.567 0.915", "H -0.298 -1.541 -0.310", "H -1.140 -1.288 1.089", "H 1.935 1.784 -0.246", "H 1.175 1.088 -1.545", "H -1.997 -0.205 -2.060", "H -0.524 -0.558 -2.673", "H -3.314 -0.558 1.853", "H -1.128 0.955 -2.822", "H -2.725 0.823 1.471", "H 1.174 -1.872 1.410", "H 2.691 -0.293 -0.486", "H 2.654 -1.899 1.024", "H 3.415 -1.472 -1.200"], "the products' complex": ["N 1.004 1.492 -0.402", "Si -0.261 0.883 0.663", "N 1.201 0.082 1.809", "N -0.829 1.719 2.058", "N -2.787 -1.320 -1.292", "F -1.493 1.539 -0.328", "O 1.132 -2.486 -0.560", "O -0.733 -0.703 0.406", "O 1.926 -0.384 -2.248", "H 0.708 2.264 -0.999", "H 1.893 1.749 0.026", "H 0.805 -0.475 2.572", "H 1.825 0.772 2.238", "H -2.945 -2.329 -1.345", "H -1.550 2.429 1.980", "H -1.506 -0.858 -0.219", "H -2.592 -1.004 -2.246", "H -0.332 1.775 2.942", "H 1.790 -0.556 1.265", "H 0.434 -1.924 -0.147", "H 1.528 -1.868 -1.214", "H 1.592 0.298 -1.591", "H -3.680 -0.898 -1.024", "H 2.872 -0.196 -2.343"], "saddle 3": ["N 1.225 -1.963 1.646", "Si 0.161 -0.860 0.849", "N 1.129 0.565 0.825", "N 0.103 -1.540 -0.894", "N -1.329 -1.184 1.594", "F -1.206 0.578 -0.334", "O 2.201 0.468 -1.861", "O -0.281 1.572 -2.558", "O -2.204 2.448 1.195", "H 0.942 -2.930 1.787", "H 2.227 -1.914 1.474", "H 0.665 1.454 0.656", "H 1.810 0.654 1.577", "H -0.769 -1.281 -1.367", "H 0.875 -1.153 -1.462", "H -2.172 -0.664 1.374", "H -1.355 -1.626 2.509", "H -0.670 1.240 -1.701", "H 0.192 -2.562 -0.910", "H 2.037 0.548 -0.891", "H 1.415 0.920 -2.243", "H -0.332 2.537 -2.504", "H -1.842 1.742 0.595", "H -2.821 2.950 0.643"], "intermediate 2": ["N -1.451 -0.319 0.997", "Si -0.842 0.950 -0.447", "N -2.429 1.634 -0.462", "N -0.410 -0.451 -1.432", "N 0.380 1.528 0.683", "F -0.286 2.016 -1.676", "O 0.758 -2.090 1.942", "O 2.520 -0.241 0.955", "O 2.259 -1.183 -1.639", "H -2.234 -0.904 0.690", "H -1.778 0.177 1.832", "H -2.699 2.292 -1.187", "H -3.237 1.215 -0.014", "H -0.524 -0.281 -2.431", "H -0.865 -1.338 -1.217", "H 0.120 1.565 1.668", "H 1.464 -1.479 1.606", "H 0.833 -2.883 1.391", "H 0.786 2.428 0.432", "H -0.704 -0.963 1.310", "H 1.786 0.432 0.848", "H 2.620 -0.594 0.041", "H 2.635 -0.616 -2.329", "H 1.299 -0.894 -1.560"]}, "run_times": ["search by a learned potential (OrbMol-v2) plus a model of solvation (24 atoms): 1,186 s on 32 vCPUs (AMD EPYC).", "convergence of saddles, with the descents to their ends, by B3LYP-D4 in C-PCM water, in PySCF, 3 runs (24 atoms): 432 to 552 s each on 8 vCPUs (Intel Xeon).", "relaxation of the lowest candidates by B3LYP-D4 in C-PCM water, in PySCF, 4 runs (24 atoms): 218 to 273 s each on 8 vCPUs (AMD EPYC, Intel Xeon).", "vibrations by B3LYP-D4 in C-PCM water, in PySCF, 7 runs (24 atoms): 418 to 832 s each on 16 vCPUs (AMD EPYC, Intel Xeon).", "def2-TZVPD single points in PySCF, in four functionals in SMD water, and in ωB97M-V also in C-PCM and a vacuum, 13 runs (2 to 24 atoms): 11 to 623 s each on 4 vCPUs (AMD EPYC, Intel Xeon).", "search by a learned potential (OrbMol-v2) plus a model of solvation, 4 runs (11 to 13 atoms): 122 to 238 s each on 16 vCPUs (AMD EPYC).", "relaxation of the lowest candidates by B3LYP-D4 in C-PCM water, in PySCF, 9 runs (2 to 13 atoms): 12 to 117 s each on 4 vCPUs (AMD EPYC, Intel Xeon).", "vibrations by B3LYP-D4 in C-PCM water, in PySCF, 6 runs (2 to 13 atoms): 7 to 189 s each on 4 vCPUs (AMD EPYC, Intel Xeon).", "search by a learned potential (OrbMol-v2) plus a model of solvation, 2 runs (2 to 4 atoms): 11 to 14 s each on 4 vCPUs (AMD EPYC)."]}